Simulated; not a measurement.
{"series": "A free film of polar orthorhombic (Pca2₁) HfO2 with (100) faces, 6 layers of cations thick, at its crystal's own lattice, bare", "what_changes": "the cell, in which a larger one allows more reconstructions", "about": "These values are gathered from the members' own records, and the series may have further members that aren't given here. A pair of members is compared in the methods that have both. The methods disagree on it if two put it in opposite orders, each by more than any stated margin, and it's otherwise too close to tell if one is within that margin. Signs are counted likewise. A percentage is null where the mean size is within the margin. Agreement between methods doesn't show that they're right.", "quantities": [{"quantity": "the mean surface energy of its two faces, in J/m²", "methods_and_checks": ["Single points, in VASP unless another code is named, on r²SCAN+rVV10 structures that the learned potential PET-MAD searched, at 0 K with static nuclei. One-shot HSE06 is HSE06's energy and levels on r²SCAN+rVV10's orbitals, without self-consistency. r²SCAN+rVV10's bare surface energies, as means over Wulff shapes, against 17 measured on oxides, nearly all by calorimetry on powders: 28% off on average (our mark is 25%), and 7 are too large in size; the changes between them are 79% off (mark 50%), and 37 of 49 go the right way. This missed our marks. The measurements disagree too: monoclinic ZrO2 has 3.45 J/m² by its heat of solution (Radha et al., 2009), and 1.93 by that of adsorbing water (Drazin and Castro, 2015). r²SCAN+rVV10's shifts of the outer atoms, against 18 from diffraction on TiO2, Al2O3, MgO and ZnO: 64% off on average (our mark is 40%), and 12 are too large in size; 16 of 18 have the right sign. This missed our marks. A search with twice the effort, from another seed, found a lower form, by over 0.02 J/m², in 0 of 40 bare films that keep their phase. The largest gain was 0.00 J/m², or 0% of their mean surface energy. The records give the forms so found, but a film with no such start may have missed as much."], "members": [{"member": "1×1", "note": "A film that we count as having left this phase is 0.06 J/m² lower in r²SCAN+rVV10.", "r²SCAN+rVV10": 1.987, "r²SCAN": 1.702, "PBEsol": 1.633, "LDA": 1.912, "one-shot HSE06": 1.531, "HSE06": 1.525}, {"member": "1×2", "note": "It isn't the lowest form, as in the face's smallest cell a film that we count as having left this phase lies 0.06 J/m² lower in r²SCAN+rVV10.", "r²SCAN+rVV10": 1.987, "r²SCAN": 1.702, "PBEsol": 1.633, "LDA": 1.911, "one-shot HSE06": 1.532, "HSE06": 1.526}, {"member": "2×1", "note": "It isn't the lowest form, as in the face's smallest cell a film that we count as having left this phase lies 0.06 J/m² lower in r²SCAN+rVV10.", "r²SCAN+rVV10": 1.986, "r²SCAN": 1.701, "PBEsol": 1.633, "LDA": 1.913, "one-shot HSE06": 1.53, "HSE06": 1.524}], "agreement": {"margin": 0.02, "all methods": {"on_each_member's_sign": {"agree": 3, "disagree": 0}, "on_each_pair's_order": {"agree": 0, "disagree": 0, "too_close_to_tell": 3}}, "r²SCAN against r²SCAN+rVV10": {"on_each_member's_sign": {"agree": 3, "disagree": 0}, "on_each_pair's_order": {"agree": 0, "disagree": 0, "too_close_to_tell": 3}, "mean_difference": -0.285, "mean_absolute_difference_as_percent_of_the_mean_size": 14.3, "mean_absolute_difference_in_changes_between_members_as_percent_of_their_mean_size": null}, "PBEsol against r²SCAN+rVV10": {"on_each_member's_sign": {"agree": 3, "disagree": 0}, "on_each_pair's_order": {"agree": 0, "disagree": 0, "too_close_to_tell": 3}, "mean_difference": -0.354, "mean_absolute_difference_as_percent_of_the_mean_size": 17.8, "mean_absolute_difference_in_changes_between_members_as_percent_of_their_mean_size": null}, "LDA against r²SCAN+rVV10": {"on_each_member's_sign": {"agree": 3, "disagree": 0}, "on_each_pair's_order": {"agree": 0, "disagree": 0, "too_close_to_tell": 3}, "mean_difference": -0.0747, "mean_absolute_difference_as_percent_of_the_mean_size": 3.8, "mean_absolute_difference_in_changes_between_members_as_percent_of_their_mean_size": null}, "one-shot HSE06 against r²SCAN+rVV10": {"on_each_member's_sign": {"agree": 3, "disagree": 0}, "on_each_pair's_order": {"agree": 0, "disagree": 0, "too_close_to_tell": 3}, "mean_difference": -0.456, "mean_absolute_difference_as_percent_of_the_mean_size": 22.9, "mean_absolute_difference_in_changes_between_members_as_percent_of_their_mean_size": null}, "HSE06 against r²SCAN+rVV10": {"on_each_member's_sign": {"agree": 3, "disagree": 0}, "on_each_pair's_order": {"agree": 0, "disagree": 0, "too_close_to_tell": 3}, "mean_difference": -0.462, "mean_absolute_difference_as_percent_of_the_mean_size": 23.2, "mean_absolute_difference_in_changes_between_members_as_percent_of_their_mean_size": null}}}, {"quantity": "the film's energy over the compound's usual crystal, in meV per cation", "methods_and_checks": ["Single points, in VASP unless another code is named, on r²SCAN+rVV10 structures that the learned potential PET-MAD searched, at 0 K with static nuclei. One-shot HSE06 is HSE06's energy and levels on r²SCAN+rVV10's orbitals, without self-consistency. r²SCAN+rVV10's bare surface energies, as means over Wulff shapes, against 17 measured on oxides, nearly all by calorimetry on powders: 28% off on average (our mark is 25%), and 7 are too large in size; the changes between them are 79% off (mark 50%), and 37 of 49 go the right way. This missed our marks. The measurements disagree too: monoclinic ZrO2 has 3.45 J/m² by its heat of solution (Radha et al., 2009), and 1.93 by that of adsorbing water (Drazin and Castro, 2015). r²SCAN+rVV10's shifts of the outer atoms, against 18 from diffraction on TiO2, Al2O3, MgO and ZnO: 64% off on average (our mark is 40%), and 12 are too large in size; 16 of 18 have the right sign. This missed our marks. A search with twice the effort, from another seed, found a lower form, by over 0.02 J/m², in 0 of 40 bare films that keep their phase. The largest gain was 0.00 J/m², or 0% of their mean surface energy. The records give the forms so found, but a film with no such start may have missed as much."], "members": [{"member": "1×1", "note": "A film that we count as having left this phase is 0.06 J/m² lower in r²SCAN+rVV10.", "r²SCAN+rVV10": 566.9, "r²SCAN": 508.9, "PBEsol": 489.2, "LDA": 551.1, "one-shot HSE06": 474.3, "HSE06": 473.2}, {"member": "1×2", "note": "It isn't the lowest form, as in the face's smallest cell a film that we count as having left this phase lies 0.06 J/m² lower in r²SCAN+rVV10.", "r²SCAN+rVV10": 566.9, "r²SCAN": 509.0, "PBEsol": 489.1, "LDA": 550.8, "one-shot HSE06": 474.6, "HSE06": 473.5}, {"member": "2×1", "note": "It isn't the lowest form, as in the face's smallest cell a film that we count as having left this phase lies 0.06 J/m² lower in r²SCAN+rVV10.", "r²SCAN+rVV10": 566.8, "r²SCAN": 508.8, "PBEsol": 489.2, "LDA": 551.4, "one-shot HSE06": 474.1, "HSE06": 473.0}], "agreement": {"margin": 3.0, "all methods": {"on_each_member's_sign": {"agree": 3, "disagree": 0}, "on_each_pair's_order": {"agree": 0, "disagree": 0, "too_close_to_tell": 3}}, "r²SCAN against r²SCAN+rVV10": {"on_each_member's_sign": {"agree": 3, "disagree": 0}, "on_each_pair's_order": {"agree": 0, "disagree": 0, "too_close_to_tell": 3}, "mean_difference": -58.0, "mean_absolute_difference_as_percent_of_the_mean_size": 10.2, "mean_absolute_difference_in_changes_between_members_as_percent_of_their_mean_size": null}, "PBEsol against r²SCAN+rVV10": {"on_each_member's_sign": {"agree": 3, "disagree": 0}, "on_each_pair's_order": {"agree": 0, "disagree": 0, "too_close_to_tell": 3}, "mean_difference": -77.7, "mean_absolute_difference_as_percent_of_the_mean_size": 13.7, "mean_absolute_difference_in_changes_between_members_as_percent_of_their_mean_size": null}, "LDA against r²SCAN+rVV10": {"on_each_member's_sign": {"agree": 3, "disagree": 0}, "on_each_pair's_order": {"agree": 0, "disagree": 0, "too_close_to_tell": 3}, "mean_difference": -15.8, "mean_absolute_difference_as_percent_of_the_mean_size": 2.8, "mean_absolute_difference_in_changes_between_members_as_percent_of_their_mean_size": null}, "one-shot HSE06 against r²SCAN+rVV10": {"on_each_member's_sign": {"agree": 3, "disagree": 0}, "on_each_pair's_order": {"agree": 0, "disagree": 0, "too_close_to_tell": 3}, "mean_difference": -92.5, "mean_absolute_difference_as_percent_of_the_mean_size": 16.3, "mean_absolute_difference_in_changes_between_members_as_percent_of_their_mean_size": null}, "HSE06 against r²SCAN+rVV10": {"on_each_member's_sign": {"agree": 3, "disagree": 0}, "on_each_pair's_order": {"agree": 0, "disagree": 0, "too_close_to_tell": 3}, "mean_difference": -93.6, "mean_absolute_difference_as_percent_of_the_mean_size": 16.5, "mean_absolute_difference_in_changes_between_members_as_percent_of_their_mean_size": null}}}, {"quantity": "the film's gap, in eV", "methods_and_checks": ["Single points, in VASP unless another code is named, on r²SCAN+rVV10 structures that the learned potential PET-MAD searched, at 0 K with static nuclei. One-shot HSE06 is HSE06's energy and levels on r²SCAN+rVV10's orbitals, without self-consistency. The crystals' ionisation energies in HSE06, one-shot or self-consistent, against 9 from photoemission on oxides and GaN: 7% off on average (our mark is 10%), and 3 are too large in size; the changes between them are 71% off (mark 50%), and 24 of 27 go the right way. This missed our marks. A search with twice the effort, from another seed, found a lower form, by over 0.02 J/m², in 0 of 40 bare films that keep their phase. The largest gain was 0.00 J/m², or 0% of their mean surface energy. The records give the forms so found, but a film with no such start may have missed as much. One-shot gaps are wider than self-consistent ones by 10% in TiO2, 32% in CeO2, and within 5% of them in our other compounds that had both."], "members": [{"member": "1×1", "note": "A film that we count as having left this phase is 0.06 J/m² lower in r²SCAN+rVV10.", "r²SCAN+rVV10": 4.29, "one-shot HSE06": 5.54, "HSE06": 5.42}, {"member": "1×2", "note": "It isn't the lowest form, as in the face's smallest cell a film that we count as having left this phase lies 0.06 J/m² lower in r²SCAN+rVV10.", "r²SCAN+rVV10": 4.29, "one-shot HSE06": 5.53, "HSE06": 5.41}, {"member": "2×1", "note": "It isn't the lowest form, as in the face's smallest cell a film that we count as having left this phase lies 0.06 J/m² lower in r²SCAN+rVV10.", "r²SCAN+rVV10": 4.29, "one-shot HSE06": 5.54, "HSE06": 5.42}], "agreement": {"margin": 0.05, "all methods": {"on_each_member's_sign": {"agree": 3, "disagree": 0}, "on_each_pair's_order": {"agree": 0, "disagree": 0, "too_close_to_tell": 3}}, "one-shot HSE06 against r²SCAN+rVV10": {"on_each_member's_sign": {"agree": 3, "disagree": 0}, "on_each_pair's_order": {"agree": 0, "disagree": 0, "too_close_to_tell": 3}, "mean_difference": 1.25, "mean_absolute_difference_as_percent_of_the_mean_size": 29.1, "mean_absolute_difference_in_changes_between_members_as_percent_of_their_mean_size": null}, "HSE06 against r²SCAN+rVV10": {"on_each_member's_sign": {"agree": 3, "disagree": 0}, "on_each_pair's_order": {"agree": 0, "disagree": 0, "too_close_to_tell": 3}, "mean_difference": 1.13, "mean_absolute_difference_as_percent_of_the_mean_size": 26.3, "mean_absolute_difference_in_changes_between_members_as_percent_of_their_mean_size": null}}}, {"quantity": "the crystal's ionisation energy through the film's faces, as their mean, in eV", "methods_and_checks": ["Single points, in VASP unless another code is named, on r²SCAN+rVV10 structures that the learned potential PET-MAD searched, at 0 K with static nuclei. One-shot HSE06 is HSE06's energy and levels on r²SCAN+rVV10's orbitals, without self-consistency. The crystals' ionisation energies in HSE06, one-shot or self-consistent, against 9 from photoemission on oxides and GaN: 7% off on average (our mark is 10%), and 3 are too large in size; the changes between them are 71% off (mark 50%), and 24 of 27 go the right way. This missed our marks. A search with twice the effort, from another seed, found a lower form, by over 0.02 J/m², in 0 of 40 bare films that keep their phase. The largest gain was 0.00 J/m², or 0% of their mean surface energy. The records give the forms so found, but a film with no such start may have missed as much. One-shot gaps are wider than self-consistent ones by 10% in TiO2, 32% in CeO2, and within 5% of them in our other compounds that had both."], "members": [{"member": "1×1", "note": "A film that we count as having left this phase is 0.06 J/m² lower in r²SCAN+rVV10.", "r²SCAN+rVV10": 8.04, "one-shot HSE06": 8.8, "HSE06": 8.79}, {"member": "1×2", "note": "It isn't the lowest form, as in the face's smallest cell a film that we count as having left this phase lies 0.06 J/m² lower in r²SCAN+rVV10.", "r²SCAN+rVV10": 8.03, "one-shot HSE06": 8.79, "HSE06": 8.78}, {"member": "2×1", "note": "It isn't the lowest form, as in the face's smallest cell a film that we count as having left this phase lies 0.06 J/m² lower in r²SCAN+rVV10.", "r²SCAN+rVV10": 8.04, "one-shot HSE06": 8.79, "HSE06": 8.79}], "agreement": {"margin": 0.05, "all methods": {"on_each_member's_sign": {"agree": 3, "disagree": 0}, "on_each_pair's_order": {"agree": 0, "disagree": 0, "too_close_to_tell": 3}}, "one-shot HSE06 against r²SCAN+rVV10": {"on_each_member's_sign": {"agree": 3, "disagree": 0}, "on_each_pair's_order": {"agree": 0, "disagree": 0, "too_close_to_tell": 3}, "mean_difference": 0.757, "mean_absolute_difference_as_percent_of_the_mean_size": 9.4, "mean_absolute_difference_in_changes_between_members_as_percent_of_their_mean_size": null}, "HSE06 against r²SCAN+rVV10": {"on_each_member's_sign": {"agree": 3, "disagree": 0}, "on_each_pair's_order": {"agree": 0, "disagree": 0, "too_close_to_tell": 3}, "mean_difference": 0.75, "mean_absolute_difference_as_percent_of_the_mean_size": 9.3, "mean_absolute_difference_in_changes_between_members_as_percent_of_their_mean_size": null}}}, {"quantity": "the mean surface stress, in N/m", "methods_and_checks": ["Single points, in VASP unless another code is named, on r²SCAN+rVV10 structures that the learned potential PET-MAD searched, at 0 K with static nuclei. One-shot HSE06 is HSE06's energy and levels on r²SCAN+rVV10's orbitals, without self-consistency. It hasn't been checked against measurements. A search with twice the effort, from another seed, found a lower form, by over 0.02 J/m², in 0 of 40 bare films that keep their phase. The largest gain was 0.00 J/m², or 0% of their mean surface energy. The records give the forms so found, but a film with no such start may have missed as much."], "members": [{"member": "1×1", "note": "A film that we count as having left this phase is 0.06 J/m² lower in r²SCAN+rVV10.", "r²SCAN+rVV10": 1.2}, {"member": "1×2", "note": "It isn't the lowest form, as in the face's smallest cell a film that we count as having left this phase lies 0.06 J/m² lower in r²SCAN+rVV10.", "r²SCAN+rVV10": 1.21}, {"member": "2×1", "note": "It isn't the lowest form, as in the face's smallest cell a film that we count as having left this phase lies 0.06 J/m² lower in r²SCAN+rVV10.", "r²SCAN+rVV10": 1.21}]}, {"quantity": "the polar shift in the film's middle, as a percentage of the crystal's", "methods_and_checks": ["Single points, in VASP unless another code is named, on r²SCAN+rVV10 structures that the learned potential PET-MAD searched, at 0 K with static nuclei. One-shot HSE06 is HSE06's energy and levels on r²SCAN+rVV10's orbitals, without self-consistency. It hasn't been checked against measurements. A search with twice the effort, from another seed, found a lower form, by over 0.02 J/m², in 0 of 40 bare films that keep their phase. The largest gain was 0.00 J/m², or 0% of their mean surface energy. The records give the forms so found, but a film with no such start may have missed as much."], "members": [{"member": "1×1", "note": "A film that we count as having left this phase is 0.06 J/m² lower in r²SCAN+rVV10.", "r²SCAN+rVV10": 87.0}, {"member": "1×2", "note": "It isn't the lowest form, as in the face's smallest cell a film that we count as having left this phase lies 0.06 J/m² lower in r²SCAN+rVV10.", "r²SCAN+rVV10": 87.0}, {"member": "2×1", "note": "It isn't the lowest form, as in the face's smallest cell a film that we count as having left this phase lies 0.06 J/m² lower in r²SCAN+rVV10.", "r²SCAN+rVV10": 86.0}]}]}